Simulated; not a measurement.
{"formula": "Ca2PtO4", "space_group": "Pbca", "property": "orbital make-up of the electronic states", "method": {"name": "r²SCAN, with Löwdin's projections of the states", "program": "our DFT code", "known_error": "In our tests on 61 crystals, our DFT code and VASP agreed within 0.05 eV on a centre and 1 point on a share nine times in ten, but another choice of orbitals often changes a share by 10 to 60% of itself, and typically moves a centre by 0.1 eV, or by 0.3 for an early metal's d and 0.7 for a metal's p."}, "notes": ["Our DFT code projects the states on free atoms' orbitals, made orthogonal by Löwdin's method, and our own script averages over energy, so counts and shares are approximate.", "A shell's centre is the mean energy of the middle 80% of its filled states, over all its element's atoms, and its marks are the means around their 10% and 90% points. Its count includes its share of the bonds, so a formally empty shell has one too.", "What a shell has below the lowest energy that is counted, as in the 2s bands of N, O and F, is left out, so its count can be short.", "Energies are from the valence-band top, and states are counted down to −12 eV. A shell may have gaps between its marks, so its centre is a mean and needn't be a level. Weight in a distant band can pull a mark far out, and the centre too.", "The shares of the highest filled and the lowest empty state are means over any states that are degenerate with them. Those within 0.3 eV can differ, since a flatter band nearby can outweigh that state.", "The rest of the states lies in shells that aren't named, such as most elements' outer s, or in no orbital, as between the atoms. Most metals' empty p shells aren't projected on, so their neighbours' counts and shares take in part of that weight.", "The empty d shell of Ca is projected on for the shares, and not for the counts.", "The d shell of Ca is wide enough to take in part of the neighbours' states, so its weight in the filled states can be too high.", "These states are calculated without spin–orbit coupling, which would split Pt 5d.", "The remaining notes are on the crystal's structure and ground state.", "In our tests on compounds of Rh, Ir, Pd, Pt or Au with oxygen or a halogen, the gap in r²SCAN was typically 30 to 50% narrower than HSE06's, which may itself be too wide."], "caution": "The crystal's structure or ground state is in some doubt; see the notes after the results.", "values": {"filled_shells": {"Pt 5d": {"electrons_per_atom": 7.6, "centre_eV": -3.83, "lower_mark_eV": -6.5, "upper_mark_eV": -0.4}, "O 2p": {"electrons_per_atom": 5.1, "centre_eV": -2.87, "lower_mark_eV": -5.9, "upper_mark_eV": -0.7}}, "shares_within_0.3_eV_of_the_valence_band_top_percent": {"O 2p": 52, "Pt 5d": 42, "Ca 3d": 3, "the rest": 3}, "shares_within_0.3_eV_of_the_conduction_band_bottom_percent": {"Pt 5d": 54, "O 2p": 35, "Ca 3d": 2, "the rest": 10}, "shares_of_the_highest_filled_state_percent": {"O 2p": 52, "Pt 5d": 45, "Ca 3d": 1, "the rest": 3}, "shares_of_the_lowest_empty_state_percent": {"Pt 5d": 55, "O 2p": 34, "Ca 3d": 3, "the rest": 9}}, "structure": {"cell": {"a": 5.168, "b": 5.68, "c": 12.088}, "sites": [["Ca", "8c", -0.0039, 0.0764, 0.3471], ["Pt", "4a", 0, 0, 0], ["O", "8c", 0.0659, 0.0164, 0.8339], ["O", "8c", 0.181, 0.1937, 0.5357]], "relaxed_in": "r²SCAN", "starting_structure": "a calculated one from the Alexandria database"}, "ground_state": {"method": "r²SCAN", "program": "our DFT code", "energy_above_hull_meV_per_atom": 36, "magnetic_order": "none"}, "notes_on_the_results": {"notes": ["The remaining notes are on the crystal's structure and ground state.", "The crystal lies 36 meV per atom above another structure of this formula, one from OQMD in space group Pbam."]}, "run_times": {"this_property": ["Our DFT code, r²SCAN single point with density of states, 2 runs (28 atoms, 75 k-points, 550-point k-mesh for the density of states): 59 to 80 s each on 16 vCPUs (Intel Xeon).", "Of these, the runs added for the analysis of the shells (methods run: r²SCAN) used 16 vCPU-minutes.", "Of these, the runs added for the analysis of the band edges (methods run: r²SCAN) used 21 vCPU-minutes.", "A calculation may also rest on runs that weren't added for it."]}}